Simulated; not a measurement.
{"formula": "Pb8Zr5Ti3O24", "space_group": "Pm", "property": "spin–orbit splittings at the band edges", "method": {"name": "r²SCAN with spin–orbit coupling", "program": "dft", "known_error": "In our tests on 11 semiconductors with no atom heavier than tellurium, r²SCAN's split-off energies were typically 5% under the measured ones (in Carrier and Wei, arXiv:cond-mat/0403409), while its gaps are usually too narrow, and its spin splittings have had only one test against measurement (Sakano et al., arXiv:1205.3005)."}, "notes": ["The bands, and so the gap, were made self-consistent with spin–orbit coupling, with no atom moved.", "Coordinates of k are in the reciprocal axes of the conventional cell.", "The remaining notes are on the crystal's structure and ground state.", "The gap in r²SCAN is typically 20 to 30% too narrow, by our tests.", "With spin–orbit coupling a gap in r²SCAN is usually too narrow, so it needn't be nearer the real one than the gap without."], "caution": "The crystal's structure or ground state is in some doubt; see the notes after the results.", "structure": {"cell": {"a": 8.186, "b": 8.097, "c": 8.428, "beta": 91}, "sites": [["Pb", "2c", 0, 0.2483, 0], ["Pb", "2c", 0.035, 0.2499, 0.53], ["Pb", "2c", 0.487, 0.251, 0.5117], ["Pb", "2c", 0.5142, 0.2606, 0.0222], ["Zr", "1a", 0.2794, 0, 0.2342], ["Zr", "1a", 0.7714, 0, 0.7322], ["Zr", "1a", 0.7816, 0, 0.2421], ["Zr", "1b", 0.7731, 0.5, 0.7322], ["Zr", "1b", 0.7842, 0.5, 0.2432], ["Ti", "1a", 0.2805, 0, 0.7485], ["Ti", "1b", 0.2737, 0.5, 0.2426], ["Ti", "1b", 0.2797, 0.5, 0.7532], ["O", "1a", 0.0356, 0, 0.2171], ["O", "1a", 0.0538, 0, 0.6993], ["O", "1a", 0.2778, 0, 0.9596], ["O", "1a", 0.3065, 0, 0.4713], ["O", "1a", 0.5244, 0, 0.7214], ["O", "1a", 0.5343, 0, 0.1887], ["O", "1a", 0.7831, 0, 0.4779], ["O", "1a", 0.8152, 0, 0.9694], ["O", "1b", 0.0485, 0.5, 0.2211], ["O", "1b", 0.0538, 0.5, 0.7019], ["O", "1b", 0.2849, 0.5, 0.9615], ["O", "1b", 0.3024, 0.5, 0.4564], ["O", "1b", 0.5241, 0.5, 0.7171], ["O", "1b", 0.533, 0.5, 0.1964], ["O", "1b", 0.7887, 0.5, 0.4784], ["O", "1b", 0.8102, 0.5, 0.9712], ["O", "2c", 0.2869, 0.2515, 0.7074], ["O", "2c", 0.302, 0.2596, 0.2118], ["O", "2c", 0.7871, 0.2508, 0.196], ["O", "2c", 0.8184, 0.2501, 0.7211]], "relaxed_in": "r²SCAN", "starting_structure": "a calculated one from the Open Quantum Materials Database"}, "values": {"r²SCAN_gap_without_the_coupling_eV": 2.95, "r²SCAN_gap_with_the_coupling_eV": 2.78, "valence_top_at": "near k = (0, 0.02, 0)", "conduction_bottom_at": "near k = (0, 0.02, 0)", "valence_spin_splitting_meV": 11, "valence_spin_splitting_coefficient_α_eV_Å": 0.33, "conduction_spin_splitting_meV": 5, "conduction_spin_splitting_coefficient_α_eV_Å": 0.17}, "ground_state": {"method": "r²SCAN", "program": "dft", "energy_above_hull_meV_per_atom": 35, "magnetic_order": "none"}, "notes_on_the_results": {"notes": ["Without the coupling, neither edge is a threefold level that lies clear of the other bands, so no split-off energy is given.", "Spins at the valence edge: the band's two branches lie 11 meV apart. The edge lies 0.016 Å⁻¹ from Γ, where time reversal makes them meet, and 2.7 meV higher than the band there. Near Γ they part by 2αk, with a linear coefficient α of 0.33 eV Å along [0 1 0], 0.13 along [3 0 2], and next to nothing at right angles to both. The spins mix Rashba's pattern with Dresselhaus's. Their component along any one axis makes up at most 86% of their squared length, with each direction of k weighted by its splitting squared. Rashba's pattern makes up 84% of the spins' squared length, with the same weights.", "Spins at the conduction edge: the band's two branches lie 5.4 meV apart. The edge lies 0.016 Å⁻¹ from Γ, where time reversal makes them meet, and under 1 meV lower than the band there. Near Γ they part by 2αk, with a linear coefficient α of 0.17 eV Å along [0 1 0], 0.09 roughly along [3 0 −1], and next to nothing at right angles to both. The spins circle round the point at right angles to k, in Rashba's pattern. Their component along any one axis makes up at most 75% of their squared length, with each direction of k weighted by its splitting squared. Rashba's pattern makes up 92% of the spins' squared length, with the same weights.", "The remaining notes are on the crystal's structure and ground state.", "The ground state's band edges weren't searched for again with spin–orbit coupling, so its gap with that may be too wide."]}, "run_times": {"this_property": ["r²SCAN+SOC single point with band energies (40 atoms, 3×3×3 k-mesh, with a search for the band edges over many further k-points): 4.5 min on 16 vCPUs (AMD EPYC)."]}}